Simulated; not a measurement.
{"formula": "MgZn2IrO6", "space_group": "R3", "property": "infrared spectrum", "method": {"name": "r²SCAN, from the harmonic vibrations at Γ and the Born charges, with those charges from Berry phases, and with the electronic permittivity in HSE06", "program": "dft", "known_error": "In our tests of r²SCAN on 200 measured infrared and Raman lines of 41 crystals, half of the frequencies were within 1.6% and nine in ten within 7%, soft ones worst, but no intensity was compared with a measurement; none of those tests was on a magnet."}, "notes": ["In our tests HSE06's electronic permittivity was 5% below the measured one in MnO, and 7 to 25% below PBEsol+U's in four oxides.", "By symmetry, the optical modes are 9A + 9E, seen in both Raman and infrared spectra.", "Only a few kinds of bond are examined in naming a mode's motion, so it may also stretch others.", "The magnetic order has less symmetry than the atoms, and the modes are averaged over its domains, so any splitting that it causes is left out.", "The lines are at their harmonic, transverse frequencies. Stability away from Γ wasn't calculated. Intensities are areas, averaged over directions and for a mole of the formula as it's written. A relative one has the largest as 100. Brackets give the direction of the field that is absorbed. Only the main shares of the kinetic energy are given.", "The values leave out spin–orbit coupling.", "The remaining notes are on the crystal's structure and ground state.", "With spin–orbit coupling a gap in r²SCAN is usually too narrow, so it needn't be nearer the real one than the gap without.", "The magnetic orders were compared without spin–orbit coupling, which is strong on Ir, and can change which is lowest.", "r²SCAN can choose the wrong magnetic order, or give one to a crystal that really has none."], "caution": "Some of these results are doubtful; see the notes after them.", "values": {"infrared_active_lines": 18, "strongest_line_cm-1": 504, "its_intensity_km_per_mol": 2303, "total_intensity_km_per_mol": 11038, "highest_polar_longitudinal_frequency_cm-1": 737, "lines": [{"frequency_cm-1": 74, "symmetry": "A (∥ c)", "relative_intensity": 0, "raman_active": true, "kinetic_energy": "Zn 86%"}, {"frequency_cm-1": 132, "symmetry": "E (⊥ c)", "relative_intensity": 9, "raman_active": true, "kinetic_energy": "Zn 64%, O 34%"}, {"frequency_cm-1": 135, "symmetry": "A (∥ c)", "relative_intensity": 22, "raman_active": true, "kinetic_energy": "Zn 77%, O 16%", "motion": "stretches Zn–O"}, {"frequency_cm-1": 196, "symmetry": "E (⊥ c)", "relative_intensity": 9, "raman_active": true, "kinetic_energy": "Zn 58%, O 22%, Ir 19%"}, {"frequency_cm-1": 243, "symmetry": "E (⊥ c)", "relative_intensity": 7, "raman_active": true, "kinetic_energy": "O 82%"}, {"frequency_cm-1": 273, "symmetry": "E (⊥ c)", "relative_intensity": 15, "raman_active": true, "kinetic_energy": "O 60%, Zn 16%"}, {"frequency_cm-1": 284, "symmetry": "A (∥ c)", "relative_intensity": 48, "raman_active": true, "kinetic_energy": "O 47%, Mg 45%"}, {"frequency_cm-1": 327, "symmetry": "A (∥ c)", "relative_intensity": 0, "raman_active": true, "kinetic_energy": "Mg 41%, O 31%, Ir 25%"}, {"frequency_cm-1": 331, "symmetry": "E (⊥ c)", "relative_intensity": 19, "raman_active": true, "kinetic_energy": "Mg 73%"}, {"frequency_cm-1": 390, "symmetry": "A (∥ c)", "relative_intensity": 0, "raman_active": true, "kinetic_energy": "O 93%"}, {"frequency_cm-1": 421, "symmetry": "A (∥ c)", "relative_intensity": 3, "raman_active": true, "kinetic_energy": "O 99%", "motion": "stretches Zn–O"}, {"frequency_cm-1": 425, "symmetry": "E (⊥ c)", "relative_intensity": 80, "raman_active": true, "kinetic_energy": "O 86%", "motion": "stretches Zn–O"}, {"frequency_cm-1": 504, "symmetry": "E (⊥ c)", "relative_intensity": 100, "raman_active": true, "kinetic_energy": "O 89%", "motion": "stretches Zn–O"}, {"frequency_cm-1": 521, "symmetry": "A (∥ c)", "relative_intensity": 20, "raman_active": true, "kinetic_energy": "O 96%", "motion": "stretches Zn–O"}, {"frequency_cm-1": 583, "symmetry": "E (⊥ c)", "relative_intensity": 1, "raman_active": true, "kinetic_energy": "O 99%", "motion": "stretches Ir–O"}, {"frequency_cm-1": 611, "symmetry": "A (∥ c)", "relative_intensity": 55, "raman_active": true, "kinetic_energy": "O 94%", "motion": "stretches Ir–O"}, {"frequency_cm-1": 622, "symmetry": "E (⊥ c)", "relative_intensity": 89, "raman_active": true, "kinetic_energy": "O 95%", "motion": "stretches Ir–O"}, {"frequency_cm-1": 731, "symmetry": "A (∥ c)", "relative_intensity": 0, "raman_active": true, "kinetic_energy": "O 100%", "motion": "stretches Ir–O"}]}, "structure": {"cell": {"a": 5.157, "c": 13.647}, "sites": [["Mg", "3a", 0, 0, 0], ["Zn", "3a", 0, 0, 0.2212], ["Zn", "3a", 0, 0, 0.718], ["Ir", "3a", 0, 0, 0.5046], ["O", "9b", 0.0148, 0.7121, 0.5932], ["O", "9b", 0.0348, 0.3361, 0.0973]], "relaxed_in": "r²SCAN", "starting_structure": "a calculated one from the Alexandria database"}, "ground_state": {"method": "r²SCAN", "program": "dft", "energy_above_hull_meV_per_atom": 53, "magnetic_order": "antiferromagnetic", "kind_of_order_is_decided_in_this_method": false}, "notes_on_the_results": {"notes": ["The second strongest line, at 622 cm⁻¹, is 89% as strong as the strongest, so a small error could make them change places.", "The Born charges, as means over directions and each element's atoms, are 2.95 for Mg, 2.46 for Zn, 7.10 for Ir and −2.50 for O. A line's dipole needn't follow from the mean Born charges, since their principal values run from 1.10 to 3.37 for Zn and from −4.49 to −1.38 for O.", "The remaining notes are on the crystal's structure and ground state.", "The magnetic order is undecided, since the states that were compared may fill their orbitals differently.", "Without a U, the gap in r²SCAN of a compound with moments on an open d shell can be several times too narrow."]}, "run_times": {"this_property": ["r²SCAN finite-difference Γ-point phonons with their ground state (20 atoms, 192 k-points, spin-polarised): 31 min on 16 vCPUs (Intel Xeon).", "r²SCAN single point with Berry-phase polarisation, 61 runs (20 atoms, 245 k-points, spin-polarised): 36 s to 6.2 min each on 16 vCPUs (Intel Xeon), summing to 75 min.", "HSE06 single point (20 atoms, 36 k-points, spin-polarised): 66 s on 16 vCPUs (Intel Xeon).", "HSE06 DFPT permittivity and Born charges with their ground state (20 atoms, 36 k-points, further k-points of its own for the field's response, spin-polarised): 10 min on 32 vCPUs (Intel Xeon).", "Together these used 34 vCPU-hours."]}}